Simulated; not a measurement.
{"formula": "LiCuVO4", "space_group": "Imma", "property": "the electronic and static permittivities, Born charges and optical vibrations at Γ", "method": {"name": "the dielectric response, starting from the crystal as relaxed in r²SCAN+U (U = 3 eV on Cu and 1 eV on V)", "program": "our DFT code", "run_in": "r²SCAN+U, with HSE06's ε∞", "as_run": ["Our DFT code calculated the vibrations at Γ and the Born charges in r²SCAN+U, from the forces and the Berry phases with atoms moved, for the relaxed crystal, in its magnetic order and averaged over that order's domains. Perturbation theory here doesn't take that functional with spin, so the electronic permittivity is HSE06's, on the same structure. In our tests HSE06's electronic permittivity was 5% below the measured one in MnO, and 7 to 25% below PBEsol+U's in four oxides."], "by_quantity": ["birefringence: HSE06, on the structure from r²SCAN+U, of the electrons alone, at long wavelengths; in size", "electronic permittivity: HSE06, on the structure from r²SCAN+U", "refractive index: HSE06, on the structure from r²SCAN+U, of the electrons alone, at long wavelengths"], "in_general": "Perturbation theory gives the electronic permittivity and, except in most magnets, the Born charges. Where it can't take the ground state's functional, another stands in. Harmonic vibrations give the ions' part. Against measurements, r²SCAN's electronic permittivity was typically 5% off (HSE06's 2%), at worst 31% high or 66% low, and the top frequency 3%. Across 120 crystals, r²SCAN's static permittivity was typically 4% off below 20, and 21% above. Our DFT code gives the electrons' response and force constants. A repeat uses VASP. Our own scripts take slopes where runs give only forces or Berry phases, impose symmetry and sum rules, find the modes, and apply Gonze and Lee's formulas."}, "notes": ["Our DFT code calculated the vibrations at Γ and the Born charges in r²SCAN+U, from the forces and the Berry phases with atoms moved, for the relaxed crystal, in its magnetic order and averaged over that order's domains. Perturbation theory here doesn't take that functional with spin, so the electronic permittivity is HSE06's, on the same structure. In our tests HSE06's electronic permittivity was 5% below the measured one in MnO, and 7 to 25% below PBEsol+U's in four oxides."], "values": {"electronic_permittivity": "4.22 (in HSE06, on the structure from r²SCAN+U)", "static_permittivity": 12.0, "refractive_index": "2.054 (in HSE06, on the structure from r²SCAN+U)", "birefringence": "0.212 (in HSE06, on the structure from r²SCAN+U)", "lowest_optical_vibration_at_Γ_in_cm⁻¹": "108 (in r²SCAN+U)", "highest_vibration_at_Γ_without_the_longitudinal_shift_in_cm⁻¹": "892 (in r²SCAN+U)", "highest_vibration_at_Γ_with_the_longitudinal_shift_in_cm⁻¹": 965}, "structure": {"cell": {"a": 5.647, "b": 5.76, "c": 8.74}, "sites": [["Li", "4c", 0.25, 0.25, 0.25], ["Cu", "4a", 0, 0, 0], ["V", "4e", 0, 0.25, 0.6167], ["O", "8h", 0, 0.0142, 0.7273], ["O", "8i", 0.2378, 0.25, -0.0008]], "relaxed_in": "r²SCAN+U (U = 3 eV on Cu and 1 eV on V)", "starting_structure": "a measured one from the Crystallography Open Database"}, "notes_on_the_results": {"notes": ["Electronic permittivity ε∞, with the ions held: 4.70 along a, 4.14 along b and 3.83 along c, with a mean of 4.22. Well below the gap and above the vibrations, the mean gives a refractive index of 2.054, and the birefringence is 0.212.", "Born charges in e, as means over directions: Li +1.35 (principal values +0.87, +1.50 and +1.68), Cu +2.26 (principal values +1.32, +2.63 and +2.84), V +3.83 (principal values +3.31, +3.40 and +4.80), O1 −1.64 (principal values −3.00, −0.99 and −0.93), O2 −2.09 (principal values −3.89, −1.41 and −0.96).", "Static permittivity, with the ions free and the cell held: 11.0 along a, 10.1 along b and 14.8 along c, with a mean of 12.0. Of the 7.73 that the ions add to the mean, 1.90 comes from the vibration at 149 cm⁻¹ (kinetic energy 60% Cu, 20% O and 17% V), 1.24 from that at 321 cm⁻¹ (87% Li and 10% O) and 1.15 from that at 640 cm⁻¹ (66% O and 33% V). The polar vibrations' mean frequency, weighted by what each adds and taken over inverse squares, is 235 cm⁻¹.", "Optical vibrations at Γ, without the longitudinal shift, run from 108 to 892 cm⁻¹, and number 39. The lowest one's kinetic energy is 97% Cu, and the highest one's 87% O and 13% V. With the field that a long polar wave brings, the highest frequency in any direction is 965 cm⁻¹, and that vibration's kinetic energy is 67% O and 32% V.", "For comparison, the crystal was relaxed again and calculated wholly in PBEsol, with a U of 7 eV on Cu and 2.4 eV on V. Its volume there is 0.1% smaller. That gives a mean electronic permittivity of 5.06 and a static one of 13.1, with the lowest vibration at 102 cm⁻¹."]}, "run_times": {"this_calculation": ["Our DFT code, r²SCAN+U finite-difference Γ-point phonons with their ground state (28 atoms, 64 k-points, spin-polarised): 2.3 h on 16 vCPUs (Intel Xeon).", "Our DFT code, r²SCAN+U single point with Berry-phase polarisation, 51 runs (28 atoms, 5×5×5 k-mesh, spin-polarised): 1.8 to 7.2 min each on 16 vCPUs, summing to 2.9 h.", "Our DFT code, HSE06 single point (28 atoms, 15 k-points, spin-polarised): 2.3 min on 16 vCPUs (AMD EPYC).", "Our DFT code, HSE06 DFPT permittivity and Born charges with their ground state (28 atoms, 15 k-points, spin-polarised): 14 min on 32 vCPUs (Intel Xeon).", "Our DFT code, PBEsol+U single point, 2 runs (28 atoms, 32 k-points, spin-polarised): 30 to 33 s each on 4 vCPUs (Intel Xeon).", "Our DFT code, PBEsol+U single point (28 atoms, 160 k-points, spin-polarised): 21 s on 16 vCPUs (AMD EPYC).", "Our DFT code, PBEsol+U search for the lowest filling of the orbitals (28 atoms, 15 k-points, spin-polarised, light settings): 81 s on 4 vCPUs (Intel Xeon).", "Our DFT code, PBEsol+U relaxation (28 atoms, 32 k-points, spin-polarised, 6 steps): 19 s on 16 vCPUs (AMD EPYC).", "Our DFT code, PBEsol+U single point with band energies, 2 runs (28 atoms, 160 k-points, spin-polarised): 46 s (bands at 25 k-points) and 48 s (bands at 80 k-points) on 16 vCPUs (AMD EPYC).", "Our DFT code, PBEsol+U DFPT Γ-point phonons, permittivity and Born charges with their ground state (28 atoms, 64 k-points, 64-point k-mesh for the field's response in a reduced basis, spin-polarised): 2.1 h on 16 vCPUs (AMD EPYC).", "Together these used 125 vCPU-hours."]}}